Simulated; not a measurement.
{"step": "Ga• + H₂ → Ga–H + H", "site": "a dangling bond on Ga, backed by two Sb and one O", "place": "0.2 Å into the GaSb from interface 1, the upper cation-terminated (001) face of GaSb under Al₂O₃", "stack": "Al₂O₃ on Ga-terminated GaSb(001)", "series": ["a molecule that passivates one dangling bond and frees an H atom (at H94, a dangling bond on Ga, backed by two Sb and one O) in a stack of Al₂O₃ on Ga-terminated GaSb(001), by the molecule"], "model": "The clean cell has 256 atoms and is 12.3 × 12.3 Å in the plane. It repeats 16 Å of GaSb and 12 Å of amorphous Al₂O₃, with no vacuum. The cell is a periodic stack of 16 Å of GaSb(001), at its own r²SCAN lattice in the plane, and 12 Å of amorphous Al₂O₃, of about 3.1 g/cm³. The channel's two faces have 34 Ga–O and 3 Ga–H bonds. Three of the crystal's own bonds beside them have opened. The film has just enough oxygen to close every shell. The learned potentials NEP89 and PET-MAD melted the film and cooled it over about 110 ps, with restraints that kept the faces' chosen bonds, the layers and a small dipole, and kept it from crystallising. It was chosen from several such quenches for a clean gap and a weak field in the channel, in r²SCAN. r²SCAN made and undid 12 defects in it, to let it settle, and relaxed its atoms and its period. A real interface has many local structures, and this is only one model.", "method": "Plane-wave PAW DFT in our DFT code, with waves that fade out about a cutoff of 510 eV and end at 561, the one k-point (¼, ¼, ¼) and 0.01 eV of Gaussian smearing. A model of springs sketched routes for this step, with its possible partners and the sides from which they meet. A learned potential followed those, and proposed 3 routes. The meta-GGA r²SCAN took a single point at each one's top, and relaxed the ends of each, with all atoms free in a fixed lattice. It ran a climbing-image nudged elastic band of five inner images on 2 of them, and the one with about the lowest top is given, with a preference for the named bonds and for low ends. The screened hybrid HSE06 then relaxed that route's ends and band again. The values in the double range-separated hybrid HISS and the long-range corrected hybrid LC-ωPBE are single points on HSE06's structures. The values in r²SCAN+rVV10 and the GGA RPBE are single points on r²SCAN's structures. The periodic images of each stage's fitted dipole are removed by this study's own model of layered dielectrics. Every functional's start, top and end were solved with a search for lower electronic states. This is one step at one site of one model, and another mechanism can be lower. The energies have no vibrations, tunnelling or temperature.", "known_errors": "Against 10 measured activation energies of H₂'s reaction with dangling bonds and of the H's loss, with zero-point terms, HSE06 was 0.35 eV off on average (16% of their size). That missed our marks, but beat predicting no change between like cases. The others' mean misses were: HISS 0.36 eV (17%), r²SCAN 0.39 eV (18%). At the Si and Ge of a channel, its barriers counted from H₂ in the gas were on average 0.33 eV too low (21%), and its energies to free an H atom 0.48 eV too high (18%). Some of the measured barriers count from H₂ dissolved in the oxide, which could move that first error by 0.1 eV (6%) either way. Those are all in Si, SiGe, SiC or SiO₂, and no other material's, passivant's or step's energy was checked. In 162 cases drawn at random, a wider search from another seed found a top over 0.1 eV lower in r²SCAN for 11, by up to 1.05 eV (65% of its barrier). In 124 cases, VASP's r²SCAN barrier on the same structures differed by 0.01 eV on average (0.9%). A site alone was relaxed once from the clean stack's structure, with no search for lower forms. ", "notes": ["In HSE06 and r²SCAN the H that is given off ends bonded to Ga85, and not as a free atom.", "In r²SCAN another route's end, with the products placed otherwise, lies 0.33 eV under this one's, so the barrier from there is that much higher."], "conventions": "The reaction energy is the end's less the start's. Each is this route's own local minimum, with the reactants or the products side by side, and their lowest form can lie well under it. Atoms keep their numbers in the clean stack, but for added ones and the site's own H, which follow those, and z runs across the layers. Each near atom is given in one periodic image, so a bond may cross the cell's edge. An IAO charge is an atom's charge in our DFT code's intrinsic atomic orbitals.", "bonds_in_HSE06": {"broken": ["Sb74–Ga85", "H257–H258"], "formed": ["Ga82–H257", "Ga85–H258"]}, "barrier_eV": {"HSE06": 1.34, "HISS": 1.5, "LC-ωPBE": 1.71, "r²SCAN": 1.24, "r²SCAN+rVV10": 1.24, "RPBE": 1.26}, "reverse_barrier_eV": {"HSE06": 0.92, "HISS": 1.21, "LC-ωPBE": 1.65, "r²SCAN": 0.79, "r²SCAN+rVV10": 0.76, "RPBE": 0.5}, "reaction_energy_eV": {"HSE06": 0.42, "HISS": 0.29, "LC-ωPBE": 0.06, "r²SCAN": 0.45, "r²SCAN+rVV10": 0.48, "RPBE": 0.76}, "eV over the neutral dangling bond alone and H₂ in the gas": {"start": {"HSE06": 0.29, "HISS": 0.24, "LC-ωPBE": 0.24, "r²SCAN": 0.21, "r²SCAN+rVV10": 0.1, "RPBE": 0.55}, "top": {"HSE06": 1.63, "HISS": 1.74, "LC-ωPBE": 1.95, "r²SCAN": 1.45, "r²SCAN+rVV10": 1.34, "RPBE": 1.81}, "end": {"HSE06": 0.71, "HISS": 0.53, "LC-ωPBE": 0.31, "r²SCAN": 0.66, "r²SCAN+rVV10": 0.58, "RPBE": 1.31}}, "eV over the neutral passivated site alone and a free H atom": {"start": {"HSE06": -1.34, "HISS": -1.25, "LC-ωPBE": -1.06, "r²SCAN": -1.52, "r²SCAN+rVV10": -1.6, "RPBE": -1.46}, "top": {"HSE06": 0.0, "HISS": 0.26, "LC-ωPBE": 0.65, "r²SCAN": -0.28, "r²SCAN+rVV10": -0.36, "RPBE": -0.2}, "end": {"HSE06": -0.92, "HISS": -0.96, "LC-ωPBE": -1.0, "r²SCAN": -1.07, "r²SCAN+rVV10": -1.12, "RPBE": -0.7}}, "reaction_energy_between_the_separated_parts_eV": {"HSE06": 1.63, "HISS": 1.49, "LC-ωPBE": 1.31, "r²SCAN": 1.73, "r²SCAN+rVV10": 1.7, "RPBE": 2.01}, "agreement_of_the_functionals": {"spread_of_the_barrier": "0.47 eV, or 35% of HSE06's barrier", "all_give_the_reaction_energy_one_sign": true}, "paths": {"HSE06": {"distance_along_it_angstrom": [0.0, 0.92, 2.25, 3.69, 4.99, 6.31, 7.57], "uncorrected_energy_eV": [0.0, 0.06, 0.31, 0.45, 1.34, 0.6, 0.42], "lengths_angstrom": {"Sb74–Ga85": [2.67, 2.68, 2.7, 2.7, 2.85, 3.29, 3.6], "Ga82–H257": [3.22, 3.06, 2.59, 2.49, 1.7, 1.54, 1.54], "Ga85–H258": [2.97, 2.97, 2.8, 2.85, 1.74, 1.56, 1.56], "H257–H258": [0.74, 0.74, 0.74, 0.75, 1.13, 2.66, 3.6]}}, "r²SCAN": {"distance_along_it_angstrom": [0.0, 1.33, 2.44, 3.91, 5.15, 6.37, 7.75], "uncorrected_energy_eV": [0.0, 0.13, 0.4, 0.51, 1.24, 0.63, 0.45], "lengths_angstrom": {"Sb74–Ga85": [2.67, 2.68, 2.7, 2.7, 2.84, 3.13, 3.56], "Ga82–H257": [3.29, 2.88, 2.56, 2.42, 1.69, 1.54, 1.53], "Ga85–H258": [3.0, 2.91, 2.76, 2.88, 1.72, 1.56, 1.56], "H257–H258": [0.74, 0.74, 0.75, 0.75, 1.15, 2.58, 3.56]}}}, "hydrogen's_vibrations_in_r²SCAN": {"moving_atoms_with_all_others_held": ["H257", "H258"], "harmonic_modes_per_cm": {"start": [173, 367, 425, 432, 534, 4376], "top": ["943i", 571, 873, 897, 1086, 1446], "end": [445, 461, 572, 613, 1860, 2086], "H₂ in the gas": [4437]}, "zero_point_energy_to_add_eV": {"barrier": {"H": -0.089, "D": -0.063}, "top_over_H₂_in_the_gas": {"H": 0.03, "D": 0.02}, "reverse_barrier": {"H": -0.072, "D": -0.051}, "reaction_energy": {"H": -0.017, "D": -0.012}}}, "rates": {"about": "Estimates as (kT/h) exp(−barrier/kT), with any zero-point term above, and with no entropy or tunnelling. They are for atoms that already lie as at that end, so the supply of a reactant isn't in them. A barrier under 0.15 eV has none, nor has a path with no top between its ends, or an end that is held or that lies over a dip. The isotope ratio is from the harmonic partition functions of the modes above. An error of 0.1 eV is a factor of 18 at 125 °C, and of 6 at 400 °C.", "forward at 125 °C": {"log10_per_second": {"HSE06": -2.9, "HISS": -4.9, "LC-ωPBE": -7.6, "r²SCAN": -1.7, "r²SCAN+rVV10": -1.7, "RPBE": -1.9}, "spread_in_decades": 5.9, "rate_over_that_with_D_for_every_moving_H": 3.9}, "forward at 400 °C": {"log10_per_second": {"HSE06": 3.8, "HISS": 2.6, "LC-ωPBE": 1.0, "r²SCAN": 4.5, "r²SCAN+rVV10": 4.5, "RPBE": 4.4}, "spread_in_decades": 3.5, "rate_over_that_with_D_for_every_moving_H": 2.7}, "reverse at 125 °C": {"log10_per_second": {"HSE06": 2.2, "HISS": -1.5, "LC-ωPBE": -7.1, "r²SCAN": 3.8, "r²SCAN+rVV10": 4.2, "RPBE": 7.5}, "spread_in_decades": 14.6, "rate_over_that_with_D_for_every_moving_H": 2.4}, "reverse at 400 °C": {"log10_per_second": {"HSE06": 6.8, "HISS": 4.6, "LC-ωPBE": 1.3, "r²SCAN": 7.8, "r²SCAN+rVV10": 8.0, "RPBE": 9.9}, "spread_in_decades": 8.6, "rate_over_that_with_D_for_every_moving_H": 1.8}}, "electrons_in_HSE06": {"gap of GaSb, eV": 0.56, "start": {"iao_charges": {"H257": 0.01, "H258": 0.0, "Ga82": 0.29}, "hirshfeld_spins": {"Ga82": 0.38, "Sb74": 0.12, "Sb73": 0.1}, "localised orbitals over the valence edge of GaSb": [{"eV": -0.21, "spin": "up", "filling": 1.0, "largest_shares": {"Ga82": 0.27, "Sb74": 0.11, "Sb73": 0.09}}, {"eV": 0.81, "spin": "down", "filling": 0.0, "largest_shares": {"Ga82": 0.25, "Sb74": 0.09, "Sb73": 0.07, "O89": 0.04}}]}, "top": {"iao_charges": {"H257": -0.06, "H258": -0.05, "Ga82": 0.35}, "hirshfeld_spins": {"Sb74": 0.38, "Ga82": 0.11, "Sb79": 0.1}, "localised orbitals over the valence edge of GaSb": [{"eV": 0.4, "spin": "down", "filling": 0.0, "largest_shares": {"Sb74": 0.3, "Ga82": 0.1, "Sb79": 0.08, "H258": 0.07}}]}, "end": {"iao_charges": {"H257": -0.13, "H258": -0.14, "Ga82": 0.37}, "hirshfeld_spins": {"Sb74": 0.57}, "localised orbitals over the valence edge of GaSb": [{"eV": -0.1, "spin": "up", "filling": 1.0, "largest_shares": {"Sb74": 0.38, "H258": 0.09}}]}}, "ends_in_HSE06": {"start": [{"atom": "H257", "bonds_angstrom": {"H258": 0.743}}, {"atom": "H258", "bonds_angstrom": {"H257": 0.743}}, {"atom": "Ga82", "bonds_angstrom": {"O89": 1.881, "Sb74": 2.822, "Sb73": 2.857}, "bond_angles_degrees": [97.8, 113.4, 114.3]}], "end": [{"atom": "H257", "bonds_angstrom": {"Ga82": 1.536}}, {"atom": "H258", "bonds_angstrom": {"Ga85": 1.562}}, {"atom": "Ga82", "bonds_angstrom": {"H257": 1.536, "O89": 1.858, "Sb74": 2.714, "Sb73": 2.732}, "bond_angles_degrees": [88.8, 107.4, 109.5, 112.2, 118.4, 118.9]}]}, "near_atoms_in_HSE06_angstrom": {"start": {"H258": [-1.16, -1.64, 0.28], "H257": [-1.8, -1.25, 0.3], "Ga85": [1.38, -1.32, -1.22], "O134": [-0.32, -0.24, 2.35], "Ga82": [-1.92, 1.84, -0.58], "O97": [2.62, -0.64, 0.04], "Sb74": [-0.04, 0.66, -2.32], "O190": [1.61, 2.2, -0.26], "Al213": [0.38, 1.4, 2.59], "O91": [0.51, -2.9, -0.54], "Al217": [2.69, 1.09, 0.52], "O89": [-3.23, 0.66, 0.06], "Al214": [0.77, -1.67, 2.9], "O237": [1.84, -2.45, 1.67], "O115": [0.1, 3.1, 1.97], "Al248": [-1.92, -0.47, 3.13], "Al119": [1.01, 3.61, 0.5], "Ga84": [-0.93, -3.68, -1.54], "O155": [-2.85, 1.05, 2.82], "O220": [-3.27, -1.23, 2.28], "O235": [-0.8, -2.62, 3.09], "Sb75": [-2.9, -2.17, -2.53], "Ga81": [-4.3, -0.37, -1.05], "Ga66": [-1.39, -0.71, -4.14], "Al173": [-4.28, 0.3, 1.79], "O208": [0.04, 4.9, -0.29], "O157": [-2.78, -4.03, 1.79], "Al205": [-0.71, 4.32, 2.96], "O193": [-3.42, 3.58, 1.88], "Sb73": [-2.94, 3.8, -2.39], "Al227": [-3.78, -2.83, 2.62], "O140": [-1.64, 5.51, 1.98]}, "top, those over 0.1 Å from the start": {"H258": [0.0, 0.0, 0.0], "H257": [-0.56, 0.96, 0.22], "Ga85": [1.05, -1.12, -0.82], "Ga82": [-1.82, 1.64, -0.7], "Sb74": [-0.04, 0.73, -2.7], "O91": [0.41, -2.9, -0.43], "Ga66": [-1.44, -0.78, -4.29]}, "end, those over 0.1 Å from the start": {"H258": [0.13, -0.44, -1.17], "H257": [-1.18, 2.56, 0.34], "Ga85": [1.31, -1.45, -0.96], "Ga82": [-2.04, 1.94, -0.77], "O97": [2.67, -0.7, 0.1], "Sb74": [-0.38, 1.17, -2.77], "O91": [0.48, -3.07, -0.4], "O89": [-3.2, 0.69, -0.04], "O115": [0.23, 3.09, 2.05], "Ga66": [-1.47, -0.71, -4.22], "Sb73": [-3.07, 3.85, -2.44]}}, "other_routes_in_r²SCAN": ["Its top lies 0.03 eV over the given one's."], "run_times": ["r²SCAN relaxation in our DFT code (256 atoms): 137 s on 16 vCPUs (AMD EPYC).", "r²SCAN single point with a search for lower states in our DFT code (256 atoms): 99 s on 32 vCPUs (AMD EPYC).", "sketches of the reaction's routes from a model of springs: 4 s on 2 vCPUs (AMD EPYC).", "searches for saddles and their ends with a learned potential, and not DFT (257 atoms): 54 s on one shared H100.", "r²SCAN single point in our DFT code, 3 runs (257 atoms): 129 to 293 s each on 16 vCPUs (AMD EPYC, Intel Xeon).", "r²SCAN relaxation of a reaction's end in our DFT code, 6 runs (257 atoms): 344 to 1,422 s each on 16 vCPUs (AMD EPYC, Intel Xeon).", "r²SCAN elastic band in our DFT code, 2 runs (257 atoms): 2,722 to 3,987 s each on 32 vCPUs (Intel Xeon).", "r²SCAN single point with a search for lower states in our DFT code, 4 runs (255 to 257 atoms): 18 to 32 s each on one H100.", "r²SCAN relaxation of a reaction's end in our DFT code (255 atoms): 19 s on one H100.", "HSE06 relaxation in our DFT code (256 atoms): 346 s on 32 vCPUs (AMD EPYC).", "HSE06 single point with a search for lower states in our DFT code (256 atoms): 52 s on one H200.", "HSE06 relaxation of a reaction's end in our DFT code, 3 runs (255 to 257 atoms): 34 to 40 s each on one H100.", "HSE06 elastic band in our DFT code (257 atoms): 337 s on one H100.", "HSE06 single point with a search for lower states in our DFT code, 4 runs (255 to 257 atoms): 52 to 91 s each on one H100.", "HISS single point with a search for lower states in our DFT code, 4 runs (255 to 257 atoms): 68 to 91 s each on one H100.", "HISS single point with a search for lower states in our DFT code (256 atoms): 76 s on one H200.", "RPBE single point with a search for lower states in our DFT code, 5 runs (255 to 257 atoms): 13 to 20 s each on one H100.", "r²SCAN+rVV10 single point with a search for lower states in our DFT code, 5 runs (255 to 257 atoms): 18 to 28 s each on one H100.", "LC-ωPBE single point with a search for lower states in our DFT code, 5 runs (255 to 257 atoms): 114 to 161 s each on one H100.", "r²SCAN displacements of hydrogen in our DFT code, 3 runs (257 atoms): 1,074 to 3,404 s each on 16 vCPUs (AMD EPYC, Intel Xeon)."]}